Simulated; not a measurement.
{"formula": "Ag2Ni2SbO6", "space_group": "C2/m", "property": "Mössbauer parameters", "of": {"nucleus": "121Sb"}, "method": {"name": "r²SCAN", "program": "dft", "known_error": "In our tests its isomer shifts missed 16 measured ones by 0.5 mm/s on average, and its quadrupole couplings missed 83 measured ones of various elements, three of them Sb's, by 10% in the median."}, "notes": ["The parameters are for atoms at rest. Velocities are for the γ ray of 37.13 keV. They are calculated without the U, on the structure and in the magnetic order that r²SCAN+U gave. The coupling is eQVzz, for the ground level's tabulated quadrupole moment Q of −543 mb (Stone, IAEA, INDC(NDS)-0833, 2021).", "The hyperfine field rests on the calculated magnetic order, leaves out its orbital and dipolar parts, and isn't given as a value. At Sb in Pd₂MnSb it was 15% too large (Phys. Rev. C 13, OSTI 7362589).", "The isomer shift is against InSb, from the density at the nucleus by a straight line that is fitted to the measured shifts of 16 sites. In our tests that line put InSb itself at +0.47 mm/s, and not at zero. How well it ranks similar crystals hasn't been tested.", "Spin–orbit coupling is left out, which can move the gradients at and beside Sb. In our tests it moved some heavy elements' by next to nothing, and Bi's in Bi₂Se₃ by over half.", "The gradients are those of the magnetic state, whose order, uneven filling of the orbitals or slight distortion can give a site a gradient or an asymmetry that the structure's symmetry forbids.", "The remaining notes are on the crystal's structure and ground state.", "r²SCAN+U can choose the wrong magnetic order, or give one to a crystal that really has none."], "caution": "The crystal's structure or ground state is in some doubt; see the notes after the results.", "values": {"sites": {"Sb": {"isomer_shift_mm_per_s": 6.8, "quadrupole_coupling_mm_per_s": 4.77, "Vzz_1e21_V_per_m2": -10.9, "asymmetry": 0.61, "Vzz_axis": "towards a neighbouring O", "contact_hyperfine_field_T": null}}}, "structure": {"cell": {"a": 5.249, "b": 9.02, "c": 6.476, "beta": 106.15}, "sites": [["Ag", "4g", 0, 0.1641, 0], ["Ni", "4h", 0, 0.3365, 0.5], ["Sb", "2c", 0, 0, 0.5], ["O", "4i", 0.379, 0, 0.6597], ["O", "8j", 0.0992, 0.1668, 0.3316]], "relaxed_in": "r²SCAN+U (U = 2.4 eV on Ni)", "starting_structure": "a calculated one from the Alexandria database"}, "ground_state": {"method": "r²SCAN+U", "program": "dft", "energy_above_hull_meV_per_atom": 57, "magnetic_order": "antiferromagnetic"}, "notes_on_the_results": {"notes": ["At Sb the calculation gives a contact hyperfine field of size 6.3 T.", "By Löwdin's projections, Sb's valence shell holds 1.04 s and 1.80 p electrons, of which the p orbital along the axis of Vzz holds 0.61 electrons, and the two across it 0.60 each on average. These counts move charge from anions to cations, so they compare only between sites with like neighbours, and to about 0.03 electron. In our tests an imbalance of under 0.2 electron followed the gradient poorly. In a few test crystals an s electron was worth about −19 mm/s of shift, and a p electron +1.", "The remaining notes are on the crystal's structure and ground state.", "The electrons with a U may settle in several states, and this is the lowest that a search found in this cell.", "The crystal comes out as a metal with its U, which suits insulators: a U favours moments, and an order of charges or orbitals that would open a gap can be missed."]}, "run_times": {"this_property": ["r²SCAN single point (22 atoms, 40 k-points, spin-polarised): 67 s on 4 vCPUs (AMD EPYC).", "r²SCAN single point, 2 runs (22 atoms, 320 k-points, spin-polarised): 1.8 to 1.9 min each on 16 vCPUs (AMD EPYC).", "r²SCAN single point with electric field gradients, 2 runs (22 atoms, spin-polarised): 83 s (320 k-points) and 2.9 min (648 k-points) on 16 vCPUs (AMD EPYC).", "Together these used 2.2 vCPU-hours."]}}